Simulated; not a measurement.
{"formula": "SrLa4Y3Se8", "space_group": "R-3m", "property": "relaxed structure and formation energy", "method": {"name": "r²SCAN+rVV10", "program": "dft"}, "notes": ["A learned potential took the relaxation's first steps, and DFT finished it. No distortion of lower symmetry was looked for, except any that an order of spins or orbitals brings, so the crystal may be unstable against one.", "The hull is built from a list of measured and predicted phases of these elements, in the same method. Most of those were relaxed by a learned potential and then loosely by DFT, which in a few left the potential's cell as it was.", "In our tests the cohesive energies of 22 transition metals missed by 0.4 eV per atom on average, and a compound carries its elements' errors in proportion.", "The states at the Fermi level are averaged over about 0.1 eV.", "A label such as La1 counts that element's sites, in the structure's order.", "Our list of phases has no other structure of this formula, so none was compared."], "values": {"formation_energy_eV_per_atom": -2.179, "energy_above_hull_meV_per_atom": 26, "cohesive_energy_eV_per_atom": 5.52, "band_gap_eV": 0.0, "states_at_fermi_level_per_eV_per_atom": 0.55, "unenhanced_sommerfeld_coefficient_mJ_per_K2_per_mol_of_atoms": 1.3, "density_g_per_cm3": 6.04, "volume_Å3_per_atom": 26.48, "magnetic_order": "none", "dimensions_of_bonding": 3, "is_polar": false, "nearest_neighbours_Å": {"Y–Se": 2.9, "Sr–Se": 2.97, "La–Se": 2.99}, "neighbours": {"Sr": "6 Se at 2.97 Å [SrSe₆ octahedron]", "La1": "6 Se at 2.99 Å [LaSe₆ octahedron, angles 86 to 94°]", "La2": "6 Se at 3.06 Å [LaSe₆ octahedron, angles 87 to 93°]", "Y": "6 Se at 2.90 Å [YSe₆ octahedron]", "Se1": "3 Y at 2.90 Å and 3 La at 3.06 Å", "Se2": "2 Y at 2.90 Å, 1 Sr at 2.97 Å and 3 La (1 at 2.99 and 2 at 3.06 Å)"}, "lowest_mixture_of_other_formulas": [{"formula": "LaYSe2", "space_group": "R-3m", "share_of_atoms": 0.75, "formation_energy_eV_per_atom": -2.164, "structure_is_by_analogy": true}, {"formula": "LaSe", "space_group": "Fm-3m", "share_of_atoms": 0.125, "formation_energy_eV_per_atom": -2.274, "structure_is_from": "the Materials Project"}, {"formula": "SrSe", "space_group": "Fm-3m", "share_of_atoms": 0.125, "formation_energy_eV_per_atom": -2.388, "structure_is_from": "the Materials Project"}], "energy_above_that_mixture_meV_per_atom": 26}, "structure": {"cell": {"a": 8.393, "c": 20.836}, "sites": [["Sr", "3a", 0, 0, 0], ["La", "3b", 0, 0, 0.5], ["La", "9d", 0.5, 0, 0.5], ["Y", "9e", 0.5, 0, 0], ["Se", "6c", 0, 0, 0.2564], ["Se", "18h", 0.1626, 0.8374, 0.5881]], "relaxed_in": "r²SCAN+rVV10", "before_relaxation": {"source": "a calculated one from the Alexandria database", "space_group": "R-3m", "cell": {"a": 8.455, "c": 20.875}, "sites": [["Sr", "3a", 0, 0, 0], ["La", "3b", 0, 0, 0.5], ["La", "9d", 0.5, 0, 0.5], ["Y", "9e", 0.5, 0, 0], ["Se", "6c", 0, 0, 0.2559], ["Se", "18h", 0.1626, 0.8374, 0.5875]]}}, "notes_on_the_results": {"notes": ["Through its 6 Se, Sr shares edges with 6 La and 6 Y, and corners with 6 La. Through its 6 Se, La1 shares edges with 6 La and 6 Y, and corners with 6 Sr. Through its 6 Se, La2 shares edges with 2 Sr, 6 La and 4 Y, and corners with 6 Y. Through its 6 Se, Y shares edges with 2 Sr, 6 La and 4 Y, and corners with 6 La.", "The formation energy is relative to fcc Sr (ferromagnetic in r²SCAN+rVV10, unlike the real metal; the moments lower that metal by about 8 meV per Sr atom), double hcp La, hcp Y (ferromagnetic in r²SCAN+rVV10, unlike the real metal; the moments lower that metal by about 40 meV per Y atom) and trigonal Se.", "No lower state came from starting with parallel or opposed spins."], "on_the_method": {"known_error": "On compounds with a large volume per atom in our tests, it missed measured formation enthalpies by 0.06 eV per atom and volumes by 1.7% on average. Its competing phases and elements may have used any of our builds. Put on one zero, their energies agreed within 0.13 meV per atom in nine of ten, but about one magnetic run in fifty ended in another state."}}, "run_times": {"relaxation_and_ground_state": ["The learned potential PET-MAD, first guess at the structure, which DFT may not use (16 atoms): 10 s on 4 vCPUs (Intel Xeon).", "r²SCAN+rVV10 single point, 3 runs (16 atoms): from 19 s (108 k-points, light settings) to 28 s (3×3×3 k-mesh, spin-polarised) on 4 vCPUs (Intel Xeon), summing to 70 s.", "r²SCAN+rVV10 single point, 9 runs: from 10 s to 22 s (both of those: 16 atoms, 108 k-points, spin-polarised, light settings) on 16 vCPUs, summing to 2.3 min.", "r²SCAN+rVV10 relaxation, 2 runs (16 atoms, 4 steps): 9 s (98 k-points) and 19 s (8×8×8 k-mesh) on 16 vCPUs (AMD EPYC).", "r²SCAN+rVV10 single point with band energies (16 atoms, 5×5×5 k-mesh, bands at 65 k-points): 15 s on 16 vCPUs (AMD EPYC).", "Together these used 53 vCPU-minutes."]}}